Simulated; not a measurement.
{"formula": "Ru2TiSi", "space_group": "P4/mmm", "property": "relaxed structure and formation energy", "method": {"name": "r²SCAN", "program": "dft", "known_error": "On alloys and other crystals with few anions or none in our tests, it missed measured formation enthalpies by 0.05 eV per atom and volumes by 1.5% on average. Its competing phases and elements may have used any of our builds. Put on one zero, their energies agreed within 0.13 meV per atom in nine of ten, but about one magnetic run in fifty ended in another state."}, "notes": ["A learned potential took the relaxation's first steps, and DFT finished it. No distortion of lower symmetry was looked for, except any that an order of spins or orbitals brings, so the crystal may be unstable against one.", "The hull is built from a list of measured and predicted phases of these elements, in the same method. Most of those were relaxed by a learned potential and then loosely by DFT, which in a few left the potential's cell as it was.", "In our tests the cohesive energies of 22 transition metals missed by 0.4 eV per atom on average, and a compound carries its elements' errors in proportion.", "The states at the Fermi level are averaged over about 0.1 eV.", "The formation energy is relative to hcp Ru, ω-Ti (lower in r²SCAN than its usual form) and diamond Si."], "values": {"formation_energy_eV_per_atom": -0.889, "energy_above_hull_meV_per_atom": 79, "cohesive_energy_eV_per_atom": 6.38, "band_gap_eV": 0.0, "states_at_fermi_level_per_eV_per_atom": 0.04, "unenhanced_sommerfeld_coefficient_mJ_per_K2_per_mol_of_atoms": 0.1, "density_g_per_cm3": 8.72, "volume_Å3_per_atom": 13.24, "magnetic_order": "none", "dimensions_of_bonding": 3, "is_polar": false, "nearest_neighbours_Å": {"Ru–Si": 2.58, "Ru–Ti": 2.58}, "neighbours": {"Ru": "4 Ti at 2.58 Å, 4 Si at 2.58 Å and 6 Ru (4 at 2.96 and 2 at 3.03 Å)", "Ti": "8 Ru at 2.58 Å, 4 Si at 2.96 Å and 2 Ti at 3.03 Å", "Si": "8 Ru at 2.58 Å and 4 Ti at 2.96 Å"}, "shortest_distances_of_other_pairs_Å": {"Si–Si": 3.03}, "lowest_mixture_of_other_formulas": [{"formula": "Ti3Ru4Si", "space_group": "R-3m", "share_of_atoms": 0.571, "formation_energy_eV_per_atom": -0.89, "structure_is_from": "Alexandria"}, {"formula": "TiRu6Si5", "space_group": "Cmmm", "share_of_atoms": 0.429, "formation_energy_eV_per_atom": -0.743, "structure_is_from": "Alexandria"}], "energy_above_that_mixture_meV_per_atom": -62}, "measured": ["Measured on TiSiRu2 (Fm-3m): band gap 0.24 eV (polycrystal)."], "structure": {"cell": {"a": 4.179, "c": 3.032}, "sites": [["Ru", "2e", 0, 0.5, 0.5], ["Ti", "1a", 0, 0, 0], ["Si", "1c", 0.5, 0.5, 0]], "relaxed_in": "r²SCAN", "before_relaxation": {"source": "a calculated one from the Open Quantum Materials Database", "space_group": "P4/mmm", "cell": {"a": 4.204, "c": 3.051}, "sites": [["Ru", "2e", 0, 0.5, 0.5], ["Ti", "1a", 0, 0, 0], ["Si", "1c", 0.5, 0.5, 0]]}}, "notes_on_the_results": {"notes": ["The crystal lies 79 meV per atom above another structure of this formula, one from the Materials Project in space group Fm-3m. That structure has a formation energy of −0.968 eV per atom and 13.2 Å³ per atom, and is listed with 4 atoms in its primitive cell. On its own mesh of k-points, that structure's gap is 0.2 eV in r²SCAN (a full calculation, which looks between those k-points, may find it up to 1 eV narrower, or closed).", "No lower state came from starting with parallel spins.", "Its electrons could fill whole bands, but these overlap the next by at least 0.85 eV."]}, "run_times": {"relaxation_and_ground_state": ["The learned potential PET-MAD, first guess at the structure, which DFT may not use (4 atoms): 17 s on 4 vCPUs (AMD EPYC).", "r²SCAN single point, 4 runs (4 atoms): from 5 s (588 k-points, light settings) to 8 s (588 k-points, spin-polarised, light settings) on 4 vCPUs (AMD EPYC), summing to 24 s.", "r²SCAN relaxation (4 atoms, 686 k-points, 5 steps): 8 s on 4 vCPUs (AMD EPYC).", "r²SCAN relaxation (4 atoms, 3,872 k-points, 4 steps): 9 s on 16 vCPUs (AMD EPYC).", "r²SCAN single point with band energies (4 atoms, 784 k-points, bands at 354 k-points): 11 s on 4 vCPUs (AMD EPYC).", "Together these used 6.4 vCPU-minutes."]}}